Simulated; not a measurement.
{"step": "CH3CH2OH* → CH2CH2OH* + H*", "covered_by": "(MeCp)*, 3 in the cell, or 1.9 a nm²", "abbreviations": {"MeCp": "methylcyclopentadienyl, C6H7"}, "face": "Ru(0001)", "about": "Part of a network of reactions for the thermal atomic layer deposition of Ru on itself. The slab was cut from the crystal at rev-vdW-DF2's lattice (a = 2.711, c = 4.276 Å), and is 6.4 Å thick, with its lowest 50% of atoms held. In rev-vdW-DF2's tests of this slab with Cl, CO and an adatom, a finer k-mesh than the energies' moved an energy of adsorption by up to 0.01 eV (0.5%), a wider cell (where the site was the same) by 0.01 eV (0.6%), and more held layers by 0.07 eV (3.3%), where the percentages are of those energies' mean size.", "method": "Plane-wave PAW DFT in our DFT code. rev-vdW-DF2 made the structures and vibrations, from starts that learned potentials proposed, and r²SCAN+rVV10, optB88-vdW and RPBE are single points on those structures. optB88-vdW is close kin to rev-vdW-DF2, so their agreement shows little. RPBE has no dispersion, so it binds large fragments too weakly, to the slab and to each other. A star marks what is adsorbed. Energies are electronic, with no zero-point energy unless they say so. PET-MAD ran with D3 dispersion. The slab is Ru100, with its lowest 50 atoms held, in a cell of 1.59 nm² by 22.5 Å, with a dipole correction. Its k-mesh is 2×2 shifted for structures and 3×3 shifted for energies, which are extrapolated from a Gaussian smearing of 0.2 eV. Each energy had a search for lower electronic states. rev-vdW-DF2's also tested for a magnet, and the other methods have spin only where it found one. In a bond or a structure the slab's atoms are marked (s) and the layer's (l), and z is from the slab's highest atom under the layer alone. Atoms count as bonded within 1.22 times the sum of their covalent radii plus 0.1 Å, and hollows of different stacking aren't told apart. Wavenumbers are with the slab held still, so by the reduced mass the stretch of a bond to one of its atoms is too low, by up to about half where that atom is much the lighter. The layer is held still too, so the stretch of a heavy atom's bond to one of its light atoms can be several times too low. The layer's copies are spectators, and whatever the equation names is added to them. Every structure has that same count, which stay whole on the slab but are arranged anew, and its energy is taken against the layer alone, as its own search arranged it, which needn't be the lowest way. What is added can squeeze the spectators into the rest of a small cell, which can cost more than on a wide face at this coverage. Only a metal atom that is added, bare or in a complex, may bond to spectators, and not if one of its ligands is their like. Any other bond to one counts as another species, and so as another step. Whether such a layer would form, or last at a process's temperature, isn't tested here. Each reactant and product is at its lowest found, in a cell of its own with the whole layer.", "the_layer_alone_in_rev-vdW-DF2": {"copies_by_their_bonds": {"C to 1 Ru (×5)": 2, "C to 1 Ru (×4); C to 2 Ru": 1}}, "search": "The learned potential PET-MAD began 18 scans and 40 guesses with the bonds half made, tried tops in 64 further arrangements of the spectators, and refined the lowest. DFT tried 3 of its lowest paths, and a lower one may exist. Moves between sites, of the spectators too, are taken to be faster than the step.", "known_errors": ["Against 15 barriers of small molecules on Ru, Rh, Ir and NiAl, derived from measurements (three are those of functionals that match molecular beams, one of them RPBE), the mean absolute error was 0.41 eV (46% of the mean size) in rev-vdW-DF2, 0.50 (55%) in r²SCAN+rVV10, 0.35 (39%) in optB88-vdW and 0.16 (18%) in RPBE. On average rev-vdW-DF2 put the 7 from the gas 0.56 eV (77%) too low, the 5 splittings on the surface 0.29 eV (31%) too low and the 3 recombinations 0.28 eV (22%) too high. In rev-vdW-DF2, 29 differences between them of over 0.2 eV (0.87 on average) were 58% off, and 86% had the right sign. So rev-vdW-DF2 missed our pass mark (0.2 eV and 25%, with differences under 50% off and 85% right in sign). RPBE met it. Trends between faces are barely tested. No measured case had a halogen, a precursor or a large ligand, or was on Mo or a silicide.", "That check is of clean faces. Among spectators only two values were checked, water's binding among O on Ru and CO's barrier to burning among O on Rh (with 0.44 of a layer, against the measured 0.5), and the mean absolute error was 0.18 eV (20% of the mean size) in rev-vdW-DF2, 0.33 (37%) in r²SCAN+rVV10, 0.18 (21%) in optB88-vdW and 0.27 (30%) in RPBE. These are too few for a pass.", "A lower arrangement may exist. A fragment that is no step's reactant has seldom had such a start.", "Of 161 random states and tops on covered faces, a search twice as long from another seed found one lower by over 0.1 eV for 29 (18%), by 1.12 eV at most, and only a higher one for 25. It found one for 1 of the 2 that had none.", "In 14 random cases with no spin in the narrower cells, VASP's r²SCAN+rVV10 gave the saddles' heights over their two ends within 0.008 eV of this program's on average (1.0% of their mean size), and 0.04 eV at worst."], "outcome": "The top is a saddle that was converged on DFT's forces, with a negative curvature along its mode. DFT relaxations from its two sides gave the structures before and after it. Those could stop at 0.05 eV/Å, so either may be a shelf and no true minimum.", "top_above_the_reactants_eV": {"covered": {"rev-vdW-DF2": 0.92, "r²SCAN+rVV10": 0.92, "optB88-vdW": 1.03, "RPBE": 1.16, "range": "0.24 eV, 24% of their mean size (0.11 eV without RPBE)"}, "clean": {"rev-vdW-DF2": 0.59, "r²SCAN+rVV10": 0.56, "optB88-vdW": 0.7, "RPBE": 0.87}}, "top_above_the_free_molecule_eV": {"covered": {"rev-vdW-DF2": 0.17, "r²SCAN+rVV10": 0.02, "optB88-vdW": 0.21, "RPBE": 1.36, "range": "1.34 eV, 305% of their mean size (0.19 eV without RPBE)", "signs": "too near zero to tell"}, "clean": {"rev-vdW-DF2": -0.24, "r²SCAN+rVV10": -0.45, "optB88-vdW": -0.17, "RPBE": 0.84}}, "top_above_the_products_eV": {"covered": {"rev-vdW-DF2": 1.05, "r²SCAN+rVV10": 1.12, "optB88-vdW": 1.06, "RPBE": 1.04, "range": "0.08 eV, 7% of their mean size (0.07 eV without RPBE)"}, "clean": {"rev-vdW-DF2": 0.85, "r²SCAN+rVV10": 0.95, "optB88-vdW": 0.81, "RPBE": 0.74}}, "reaction_energy_eV": {"covered": {"rev-vdW-DF2": -0.14, "r²SCAN+rVV10": -0.2, "optB88-vdW": -0.03, "RPBE": 0.12, "range": "0.32 eV, 261% of their mean size (0.17 eV without RPBE)", "signs": "differ, but only by RPBE's"}, "clean": {"rev-vdW-DF2": -0.26, "r²SCAN+rVV10": -0.38, "optB88-vdW": -0.11, "RPBE": 0.13}}, "rise_of_the_top_from_the_clean_face_eV": {"rev-vdW-DF2": 0.42, "r²SCAN+rVV10": 0.47, "optB88-vdW": 0.38, "RPBE": 0.52, "range": "0.14 eV, 31% of their mean size (0.09 eV without RPBE)", "signs": "agree"}, "rates": {"about": "By transition-state theory, at kT/h over the highest in free energy of the top and the two sides, with no tunnelling, diffusion or count of equivalent paths. Where two fragments meet, a constant is per site, and is to be multiplied by both coverages. The adsorbate's atoms vibrate harmonically on a rigid slab, with imaginary modes and those under 50 cm⁻¹ raised to that, which understates the entropy of what is loosely bound. They leave out the layer's own vibrations and the entropy of its arrangements.", "°C": [200, 300, 400], "forward": {"rev-vdW-DF2_zero_point_change_to_the_top_eV": -0.16, "rev-vdW-DF2_prefactor_over_the_top_at_300_°C_per_s": "9.7e+11", "log10_rate_constant_per_s": {"rev-vdW-DF2": [3.9, 5.3, 6.4], "r²SCAN+rVV10": [3.8, 5.2, 6.3], "optB88-vdW": [2.7, 4.3, 5.5], "RPBE": [1.3, 3.2, 4.5], "range": [2.6, 2.1, 1.9], "range_without_RPBE": [1.2, 1.0, 0.9]}}, "backward": {"rev-vdW-DF2_zero_point_change_to_the_top_eV": -0.02, "rev-vdW-DF2_prefactor_over_the_top_at_300_°C_per_s": "8.4e+12", "log10_rate_constant_per_s": {"rev-vdW-DF2": [1.8, 3.8, 5.2], "r²SCAN+rVV10": [1.1, 3.2, 4.7], "optB88-vdW": [1.8, 3.8, 5.2], "RPBE": [2.0, 4.0, 5.3], "range": [0.9, 0.8, 0.6], "range_without_RPBE": [0.7, 0.6, 0.5]}}, "from_the_gas": {"about": "Of an ideal gas that is trapped at every collision, and then either leaves or takes this step, on 15 sites a nm². It assumes a free way to where the path begins, which may be a ready hole in the layer, so the real chance may be orders of magnitude lower.", "collisions_per_site_and_s_at_10_Pa": [12000.0, 11000.0, 10000.0], "log10_chance_per_collision_if_the_way_in_is_free": {"rev-vdW-DF2": [-5.5, -5.3, -5.1], "r²SCAN+rVV10": [-3.9, -4.0, -4.0], "optB88-vdW": [-5.9, -5.6, -5.4], "RPBE": [-18.2, -15.8, -14.0], "range": [14.3, 11.8, 10.0], "range_without_RPBE": [2.0, 1.6, 1.4]}}}, "in_rev-vdW-DF2": {"apart": {"CH3CH2OH*": "O to 1 Ru", "CH2CH2OH*": "C to 1 Ru; O to 1 Ru", "H*": "H to 3 Ru"}, "along_the_path": {"before": {"eV_against_the_top_on_the_structures_mesh": -0.75, "parting_C1–H3_Å": 1.11, "bonded": "O to 1 Ru"}, "top": {"eV_against_the_top_on_the_structures_mesh": 0.0, "parting_C1–H3_Å": 1.52, "bonded": "C to 1 Ru; H to 1 Ru; O to 1 Ru"}, "after": {"eV_against_the_top_on_the_structures_mesh": -0.62, "parting_C1–H3_Å": 2.49, "bonded": "C to 1 Ru; H to 3 Ru; O to 1 Ru"}}, "at_the_top": {"bonds_to_the_slab_Å": {"C1–Ru(s)": [2.34], "H3–Ru(s)": [1.7], "O8–Ru(s)": [2.28]}, "own_bonds_Å": {"C1–H2": 1.1, "C1–H4": 1.09, "C1–C5": 1.5, "C5–H6": 1.11, "C5–H7": 1.11, "C5–O8": 1.46, "O8–H9": 0.98}, "bader_charge_e": -0.21, "bader_charges_e": {"C1": -0.15, "H2": 0.0, "H3": -0.03, "H4": 0.04, "C5": 0.43, "H6": 0.0, "H7": 0.01, "O8": -1.05, "H9": 0.54}, "work_function_eV": {"the_layer_alone": 3.84, "with_it": 3.58}, "wavenumbers_cm-1": "961i 108 133 157 212 252 317 359 475 544 649 844 945 1010 1042 1136 1191 1230 1350 1389 1423 1718 2799 2895 2930 3043 3422", "to_the_nearest_spectators_Å": ["H4–H(l) 2.15", "O8–H(l) 2.39", "H6–H(l) 2.41"], "structure_Å": "C1 0.00 0.00 2.30; H2 -0.84 0.27 2.96; H3 -0.83 0.73 1.25; H4 0.14 -1.08 2.38; C5 1.26 0.72 2.70; H6 2.15 0.19 2.30; H7 1.36 0.80 3.80; O8 1.24 2.08 2.17; H9 2.14 2.47 2.24; Ru(s) -0.18 -0.19 -0.03; Ru(s) 1.18 2.17 -0.11; H(l) 0.48 -3.20 2.32; H(l) -0.93 3.07 2.39; H(l) 4.54 0.08 2.57"}}, "notes": ["Some of the clean face's values are from a cell of another width.", "In RPBE the reactant lies above the free molecule at this structure, so barriers and rates from that state mean little there."], "doubts": ["The barrier to getting through the layer from the gas has no estimate here, and may be what limits this step."], "run_times": ["a search for a fragment's layers with the learned potential PET-MAD (217 atoms): 6,153 s on 16 vCPUs (AMD EPYC).", "anneals by molecular dynamics, and relaxations with a learned potential, and not DFT (139 atoms): 61 s on one shared H100.", "relaxations with a learned potential, and not DFT (139 atoms): 2 s on one shared H100.", "rev-vdW-DF2 relaxation of a slab in our DFT code, 4 runs (139 atoms): 289 to 749 s each on 16 vCPUs (AMD EPYC).", "rev-vdW-DF2 single point on a slab in our DFT code, with a search for lower electronic states, 4 runs (139 to 148 atoms): 71 to 1,580 s each on 16 vCPUs (AMD EPYC, Intel Xeon).", "a search for a fragment's poses with the learned potential PET-MAD (109 atoms): 677 s on 16 vCPUs (AMD EPYC).", "a search for a step's saddles with the learned potential PET-MAD, 2 runs (109 to 148 atoms): 1,045 to 1,543 s each on 16 vCPUs (Intel Xeon).", "a search for a fragment's poses among spectators with the learned potential PET-MAD (148 atoms): 853 s on 16 vCPUs (Intel Xeon).", "rev-vdW-DF2 search for a saddle and its ends in our DFT code, with the learned potential PET-MAD choosing the steps (148 atoms): 2,389 s on 16 vCPUs (AMD EPYC).", "r²SCAN+rVV10 single point on a slab in our DFT code, with a search for lower electronic states, 2 runs (139 to 148 atoms): 377 to 501 s each on 16 vCPUs (AMD EPYC, Intel Xeon).", "optB88-vdW single point on a slab in our DFT code, with a search for lower electronic states, 2 runs (139 to 148 atoms): 104 to 137 s each on 16 vCPUs (AMD EPYC, Intel Xeon).", "RPBE single point on a slab in our DFT code, with a search for lower electronic states, 2 runs (139 to 148 atoms): 64 to 131 s each on 16 vCPUs (AMD EPYC).", "rev-vdW-DF2 force constants of an adsorbate by finite differences in our DFT code, 2 runs (148 atoms): 965 to 999 s each on 16 vCPUs (AMD EPYC)."]}